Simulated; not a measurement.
{"formula": "Sr3Pd4As4", "space_group": "Immm", "property": "plasma frequency and Fermi velocity", "method": {"name": "r²SCAN", "program": "The DFT code and BoltzTraP2 26.3.1", "known_error": "In our tests on 28 metals, its plasma frequencies missed the measured ones by 13% in the median and were mostly too high, most of all in the magnets Fe and FeSn, at 1.7 and 2.6 times the measured."}, "notes": ["BoltzTraP2 interpolated the bands from 1056 irreducible k-points. The sums over the Fermi surface are at 300 K, without spin–orbit coupling. The plasma frequency is Drude's, unscreened. All electrons are taken to have one mean free path λ, which isn't calculated. Correlations that make electrons heavier are left out."], "values": {"plasma_frequency_eV": 3.39, "rms_fermi_velocity_1e5_m_per_s": 4.3, "resistivity_times_mean_free_path_1e-16_ohm_m2": 19.6, "lowest_plasma_frequency_eV": 2.79, "highest_plasma_frequency_eV": 4.0, "resistivity_times_mean_free_path_along_best_axis_1e-16_ohm_m2": 15.4, "resistivity_times_mean_free_path_along_worst_axis_1e-16_ohm_m2": 27.1}, "structure": {"cell": {"a": 4.368, "b": 4.387, "c": 25.001}, "sites": [["Sr", "2a", 0, 0, 0], ["Sr", "4j", 0.5, 0, 0.1483], ["Pd", "4i", 0, 0, 0.2488], ["Pd", "4j", 0.5, 0, 0.4025], ["As", "4i", 0, 0, 0.4486], ["As", "4j", 0.5, 0, 0.3037]], "relaxed_in": "r²SCAN", "starting_structure": "a calculated one from the Alexandria database"}, "ground_state": {"method": "r²SCAN", "program": "dft", "energy_above_hull_meV_per_atom": 19, "magnetic_order": "none"}, "notes_on_the_results": {"notes": ["The plasma frequency is 4.00 eV along a, 3.28 along b and 2.79 along c, with a root mean square of 3.39. On their own k-mesh, these sums have 0.52 states per eV and atom at the Fermi level.", "The resistivity times λ is 15.4 × 10⁻¹⁶ Ω m² along a, 19.6 along b and 27.1 along c, with a harmonic mean of 19.6.", "The remaining notes are on the crystal's structure and ground state.", "The crystal lies 19 meV per atom above another structure of this formula, one from OQMD in space group Pmmm."]}, "run_times": {"this_property": ["r²SCAN single point with band energies, 7 runs (11 atoms, 200 k-points): from 10 s (bands at 75 k-points) to 60 s (bands at 320 k-points) on 16 vCPUs, summing to 2.8 min.", "BoltzTraP2, band interpolation and Boltzmann transport, 4 runs (11 atoms, 6 bands): from 4 s (75 irreducible k-points) to 9 s (1,056 irreducible k-points) on 4 vCPUs (Intel Xeon), summing to 22 s.", "Together these used 46 vCPU-minutes."]}}